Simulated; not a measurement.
{"formula": "Sc4SnAsSe2", "space_group": "P2/m", "property": "relaxed structure and formation energy", "method": {"name": "r²SCAN", "program": "dft", "known_error": "On compounds other than oxides and halides in our tests, it missed measured formation enthalpies by 0.06 eV per atom and volumes by 1.6% on average. Its competing phases and elements may have used any of our builds. Put on one zero, their energies agreed within 0.13 meV per atom in nine of ten, but about one magnetic run in fifty ended in another state."}, "notes": ["A learned potential took the relaxation's first steps, and DFT finished it. No distortion of lower symmetry was looked for, except any that an order of spins or orbitals brings, so the crystal may be unstable against one.", "The values with spin–orbit coupling rest on a further run, with no atom moved. All the others leave it out.", "The hull is built from a list of measured and predicted phases of these elements, in the same method. Most of those were relaxed by a learned potential and then loosely by DFT, which in a few left the potential's cell as it was.", "In our tests the cohesive energies of 22 transition metals missed by 0.4 eV per atom on average, and a compound carries its elements' errors in proportion.", "The states at the Fermi level are averaged over about 0.1 eV.", "A label such as Sc1 counts that element's sites, in the structure's order.", "Our list of phases has no other structure of this formula, so none was compared."], "structure": {"cell": {"a": 6.856, "b": 3.929, "c": 6.858, "beta": 109.3}, "sites": [["Sc", "2m", 0.2604, 0, 0.7583], ["Sc", "2n", 0.2592, 0.5, 0.2513], ["Sn", "1a", 0, 0, 0], ["As", "1e", 0.5, 0.5, 0], ["Se", "1f", 0, 0.5, 0.5], ["Se", "1g", 0.5, 0, 0.5]], "relaxed_in": "r²SCAN", "before_relaxation": {"source": "a calculated one from the Alexandria database", "space_group": "P2/m", "cell": {"a": 6.854, "b": 3.934, "c": 6.872, "beta": 109.24}, "sites": [["Sc", "2m", 0.2608, 0, 0.7567], ["Sc", "2n", 0.2605, 0.5, 0.2536], ["Sn", "1a", 0, 0, 0], ["As", "1e", 0.5, 0.5, 0], ["Se", "1f", 0, 0.5, 0.5], ["Se", "1g", 0.5, 0, 0.5]]}}, "values": {"formation_energy_eV_per_atom": -1.476, "energy_above_hull_meV_per_atom": 52, "cohesive_energy_eV_per_atom": 4.89, "band_gap_eV": 0.0, "states_at_fermi_level_per_eV_per_atom": 0.3, "unenhanced_sommerfeld_coefficient_mJ_per_K2_per_mol_of_atoms": 0.7, "density_g_per_cm3": 5.06, "volume_Å3_per_atom": 21.8, "magnetic_order": "none", "formation_energy_with_spin_orbit_eV_per_atom": -1.477, "band_gap_with_spin_orbit_eV": 0.0, "states_at_fermi_level_with_spin_orbit_per_eV_per_atom": 0.3, "dimensions_of_bonding": 3, "is_polar": false, "nearest_neighbours_Å": {"Sc–As": 2.74, "Sc–Se": 2.76, "Sc–Sn": 2.81}, "neighbours": {"Sc1": "2 As at 2.74 Å, 3 Se (1 at 2.79 and 2 at 2.85 Å) and 1 Sn at 2.81 Å", "Sc2": "1 As at 2.75 Å, 3 Se (2 at 2.76 and 1 at 2.84 Å) and 2 Sn at 2.82 Å [ScAsSe₃, with angles of 90, 91, 92 and 178°]", "Sn": "6 Sc (2 at 2.81 and 4 at 2.82 Å) [octahedron]", "As": "6 Sc (4 at 2.74 and 2 at 2.75 Å)", "Se1": "6 Sc (2 at 2.84 and 4 at 2.85 Å)", "Se2": "6 Sc (4 at 2.76 and 2 at 2.79 Å)"}, "shortest_distances_of_other_pairs_Å": {"Sc–Sc": 3.82, "Sn–Sn": 3.93}, "lowest_mixture_of_other_formulas": [{"formula": "Sc2AsSe", "space_group": "P6_3/mmc", "share_of_atoms": 0.5, "formation_energy_eV_per_atom": -1.767, "structure_is_from": "Alexandria"}, {"formula": "Sc5Se6", "space_group": "C2/m", "share_of_atoms": 0.196, "formation_energy_eV_per_atom": -1.941, "structure_is_from": "Alexandria"}, {"formula": "Sc5Sn3Se", "space_group": "P6_3/mcm", "share_of_atoms": 0.161, "formation_energy_eV_per_atom": -1.023, "structure_is_by_analogy": true}, {"formula": "ScSn", "space_group": "I4_1/amd", "share_of_atoms": 0.143, "formation_energy_eV_per_atom": -0.695, "structure_is_by_analogy": true}], "energy_above_that_mixture_meV_per_atom": 52}, "notes_on_the_results": {"notes": ["Through its 2 As and 3 Se, Sc1 shares edges with 8 Sc, and corners with 9 Sc (Sc–As/Se–Sc 91 to 180°). Through its 1 As and 3 Se, Sc2 shares edges with 5 Sc, and corners with 10 Sc (Sc–As/Se–Sc 91 to 180°). That count leaves out Sn.", "The formation energy is relative to hcp Sc (ferromagnetic in r²SCAN, unlike the real metal; the moments lower that metal by about 40 meV per Sc atom), grey Sn, black As (not its usual form) and trigonal Se.", "No lower state came from starting with parallel spins."]}, "run_times": {"relaxation_and_ground_state": ["The learned potential PET-MAD, first guess at the structure, which DFT may not use (8 atoms): 12 s on 4 vCPUs (Intel Xeon).", "r²SCAN single point, 2 runs (8 atoms): 12 s (225 k-points, light settings) and 17 s (54 k-points, spin-polarised) on 4 vCPUs (AMD EPYC).", "r²SCAN single point, 3 runs (8 atoms): from 6 s (225 k-points, spin-polarised, light settings) to 11 s (490 k-points) on 16 vCPUs (AMD EPYC), summing to 25 s.", "r²SCAN relaxation (8 atoms, 240 k-points, 5 steps): 11 s on 16 vCPUs (AMD EPYC).", "r²SCAN single point with band energies (8 atoms, 250 k-points, bands at 366 k-points): 13 s on 16 vCPUs (AMD EPYC).", "r²SCAN single point with density of states (8 atoms, 120 k-points, 960-point k-mesh for the density of states): 10 s on 16 vCPUs (AMD EPYC).", "r²SCAN+SOC single point with density of states (8 atoms, 120 k-points, 960-point k-mesh for the density of states): 25 s on 16 vCPUs (AMD EPYC).", "Together these used 25 vCPU-minutes."]}}